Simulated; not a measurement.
{"formula": "Cs2YHg3F12", "space_group": "R-3m", "property": "electric field gradients and quadrupole couplings", "method": {"name": "r²SCAN", "program": "dft", "known_error": "These runs use's own PAW data, which differ from the ground state's."}, "notes": ["The gradients are for atoms at rest. Vzz is the tensor's principal value of largest size. A coupling is the size of eQVzz/h, for the isotope's tabulated quadrupole moment Q (Stone, IAEA, INDC(NDS)-0833, 2021). A site's number counts its element's sites in the structure's order.", "Spin–orbit coupling is left out, which can move the gradients at and beside Hg. In our tests it moved some heavy elements' by next to nothing, and Bi's in Bi₂Se₃ by over half.", "We haven't compared a gradient at Hg with measurement, so the known error doesn't cover it."], "caution": "Some of these results are doubtful; see the notes after them.", "structure": {"cell": {"a": 8.117, "c": 20.818}, "sites": [["Cs", "6c", 0, 0, 0.3264], ["Y", "3a", 0, 0, 0], ["Hg", "9d", 0.5, 0, 0.5], ["F", "18h", 0.1225, 0.8775, 0.1966], ["F", "18h", 0.1297, 0.8703, 0.9432]], "relaxed_in": "r²SCAN", "starting_structure": "a calculated one from the Alexandria database"}, "values": {"sites": {"Cs": {"Vzz_1e21_V_per_m2": -0.14, "asymmetry": 0.0, "isotope": "133Cs", "quadrupole_coupling_size_MHz": 0.011, "highest_NQR_line_MHz": 0.002}, "Y": {"Vzz_1e21_V_per_m2": 3.8, "asymmetry": 0.0}, "Hg": {"Vzz_1e21_V_per_m2": -5.4, "asymmetry": 0.79, "Vzz_axis": "at 52° to its shortest bond (to F)", "isotope": "201Hg", "quadrupole_coupling_size_MHz": 50.5, "highest_NQR_line_MHz": 27.8}, "F1": {"Vzz_1e21_V_per_m2": 16.4, "asymmetry": 0.26}, "F2": {"Vzz_1e21_V_per_m2": 4.66, "asymmetry": 0.35}}}, "ground_state": {"method": "r²SCAN", "program": "dft", "energy_above_hull_meV_per_atom": 70, "magnetic_order": "none"}, "notes_on_the_results": {"notes": ["At Cs, Y, F1 and F2, a coarser mesh of k-points may change the gradient by up to a quarter, or by 0.04 × 10²¹ V/m² where it is small.", "The remaining notes are on the crystal's structure and ground state.", "The ground state's Fermi level lies about 0.4 eV below a gap of about 2.5 eV, with 1 hole between them for every 18 atoms.", "By the formula's charges, there are holes on its Hg or its anions, which r²SCAN may spread too far. So the real crystal may have moments or a gap, as most other salts with such holes do in our calculations."]}, "run_times": {"this_property": ["r²SCAN single point with electric field gradients (18 atoms, 8×8×8 k-mesh): 55 s on 4 vCPUs (Intel Xeon).", "r²SCAN single point with electric field gradients on a coarser k-mesh as a check (18 atoms, 6×6×6 k-mesh): 48 s on 4 vCPUs (Intel Xeon).", "Together these used 6.9 vCPU-minutes."]}}